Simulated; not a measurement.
{"formula": "NaLiB2N2H10", "space_group": "P-1", "property": "Bader charges", "method": {"name": "r²SCAN, with Bader's analysis of the density", "program": "our DFT code", "known_error": "In our tests on over 100 crystals, our DFT code's and VASP's mean charges of an element differed by 0.01 e in the median, and by about 0.3 e at most, in perchlorates, where our DFT code's match a calculation with all the electrons."}, "notes": ["Sites are numbered by element in the order of the structure's list, and are given only where an element's atoms differ by 0.05 e or more.", "A Bader charge is not an oxidation state: in a salt it's usually smaller, and in an alloy it also counts how the atoms share the space.", "Our own script averages the atoms' charges, and gives any maximum of the density on a bond between two like atoms of a non-metal or metalloid to those atoms.", "The remaining notes are on the crystal's structure and ground state.", "The gap in r²SCAN is typically 20 to 30% too narrow, by our tests."], "caution": "The crystal's structure or ground state is in some doubt; see the notes after the results.", "structure": {"cell": {"a": 5.056, "b": 7.147, "c": 8.777, "alpha": 102.55, "beta": 101.36, "gamma": 109.6}, "sites": [["Na", "2i", 0.1476, 0.268, 0.4813], ["Li", "2i", 0.4907, 0.061, 0.8697], ["B", "2i", -0.0366, 0.8717, 0.2478], ["B", "2i", 0.3551, 0.6894, 0.6967], ["N", "2i", 0.1078, 0.7573, 0.1429], ["N", "2i", 0.4883, 0.2214, 0.1163], ["H", "2i", 0.0452, 0.9756, 0.7941], ["H", "2i", -0.0232, 0.6825, 0.0262], ["H", "2i", 0.0974, 0.5725, 0.6704], ["H", "2i", 0.1159, 0.9365, 0.3904], ["H", "2i", 0.1325, 0.6419, 0.1868], ["H", "2i", 0.2677, 0.1704, 0.0979], ["H", "2i", 0.2911, 0.2366, 0.7577], ["H", "2i", 0.3625, 0.8316, 0.6373], ["H", "2i", 0.4738, 0.5898, 0.6231], ["H", "2i", 0.5394, 0.341, 0.0678]], "relaxed_in": "r²SCAN", "starting_structure": "a calculated one from the Open Quantum Materials Database"}, "values": {"mean_charges_e": {"Na": 0.88, "Li": 0.9, "B": 1.95, "N": -1.49, "H": -0.27}, "charges_of_unlike_sites_e": {"H1": -0.68, "H2": 0.34, "H3": -0.67, "H4": -0.68, "H5": 0.35, "H6": 0.36, "H7": -0.69, "H8": -0.68, "H9": -0.7, "H10": 0.36}, "mean_basin_volumes_Å3": {"Na": 9.4, "Li": 3.3, "B": 2.9, "N": 16.5, "H": 8.6}}, "ground_state": {"method": "r²SCAN", "program": "our DFT code", "energy_above_hull_meV_per_atom": 34, "magnetic_order": "none"}, "notes_on_the_results": {"notes": ["The remaining notes are on the crystal's structure and ground state.", "Learned potentials relaxed some other structures of this formula and put them higher, and DFT didn't calculate them, so one may still be lower."]}, "run_times": {"this_property": ["Our DFT code, r²SCAN single point with Bader charges (32 atoms, 140 k-points): 10 s on 16 vCPUs (AMD EPYC)."]}}